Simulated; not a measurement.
{"formula": "MgMn2Pt3", "space_group": "P4/mmm", "property": "magnetocrystalline anisotropy and orbital moments", "method": {"name": "r²SCAN with spin–orbit coupling, in the projected form, by second variation, summed by tetrahedra", "program": "dft", "known_error": "On 20 ferromagnetic metals in our tests, given their measured structures and orders, it had the measured easy direction for 16 and the anisotropy constant within a factor of two for 10, but another order can reverse its sign. r²SCAN has no unique form for spins that can tilt. On 60 random magnets with small cells, in the DFT code but with smearing, older PAW data and coarser k-meshes, the spin–orbit part in its multicollinear form, which we trust less, differed from the projected form's by a median of 21%, and had the other sign for 6. In the projected form, second variation came within 10% of self-consistent runs for 56 of the 58 of those that had both."}, "notes": ["In the calculated order, spins are opposed in all of the Mn–Mn pairs at 2.88 Å and in none at 3.61 Å. The real crystal's pattern can be another.", "With so heavy an element, second variation can be a third off a self-consistent result.", "The anisotropy is for 0 K, and includes the dipolar energy. We haven't tested the orbital moments against measurements.", "The remaining notes are on the crystal's structure and ground state.", "r²SCAN can give a metal moments that are too large, or that the real one lacks, and can choose the wrong order.", "r²SCAN's large moments on Mn made several metals' volumes over 5% too large in our tests."], "values": {"anisotropy_constant_MJ_per_m3": -0.56, "anisotropy_energy_meV_per_magnetic_atom": -0.16, "easy_plane_at_right_angles_to": "c", "direction_is_clear_of_the_k_point_error": true, "orbital_moments_μB": {"spins along c": {"Mn": 0.027}, "spins along a": {"Mn": 0.017}}}, "structure": {"cell": {"a": 2.88, "c": 10.839}, "sites": [["Mg", "1a", 0, 0, 0], ["Mn", "2g", 0, 0, 0.3334], ["Pt", "1d", 0.5, 0.5, 0.5], ["Pt", "2h", 0.5, 0.5, 0.1703]], "relaxed_in": "r²SCAN", "starting_structure": "a calculated one from the Alexandria database"}, "ground_state": {"method": "r²SCAN", "program": "dft", "energy_above_hull_meV_per_atom": 18, "magnetic_order": "antiferromagnetic"}, "notes_on_the_results": {"notes": ["Spin–orbit coupling is added to the collinear state by second variation. In r²SCAN the spin moments within atomic spheres are Mn ±4.05 μB.", "The spins lie in the plane at right angles to c. Along c they cost 0.156 meV per magnetic atom more, so K = −0.56 MJ/m³, to within about 0.13 from the k-points and how they are summed.", "In meV per magnetic atom, the energy along a less that along c is made of −0.252 from spin–orbit coupling in second variation with smearing, +0.005 from removing the smearing and +0.091 from the dipolar fields between the atoms (without a sample's shape). Half the change in each element's spin–orbit energy is Mg −0.001, Mn −0.340, Pt +0.047. That splits what two elements cause together equally between them, and would add up to the first part if second order were exact.", "Orbital moments are means over a site's atoms, projected on orthogonalised (Löwdin) atomic orbitals, in second variation, and positive where parallel to the atom's spin.", "The dipolar part is summed over the spin density of the run without spin–orbit coupling. It leaves out each atom's field on itself, taking an atom to be all the points that lie nearest to it. With touching spheres as the atoms, it would be +0.090 meV per magnetic atom, in place of +0.091.", "In its projected form, r²SCAN sees the spin density only along the direction that is being tested, so a tilt of the spins away from that direction has no exchange field.", "The finest k-mesh has 5,400 points. The directions' energies are summed on it by tetrahedra, which have no smearing but converge more slowly with the k-mesh. The density, the spin and orbital moments and the elements' shares have a Gaussian smearing of 0.1 eV. The PAW data and the cutoff, of 627 eV, are the defaults of the DFT code."]}, "run_times": {"this_property": ["r²SCAN single point (12 atoms, 200 k-points, spin-polarised): 50 s on 4 vCPUs (Intel Xeon).", "NumPy and SciPy, dipolar sum over the spin density: 13 s on 4 vCPUs (Intel Xeon).", "r²SCAN single point with force-theorem magnetic anisotropy, continued from the converged state, 2 runs (12 atoms, 200 k-points, spin-polarised): 9.0 min (1,600-point k-mesh for the non-self-consistent bands) and 21 min (5,400-point k-mesh for the non-self-consistent bands) on 4 vCPUs (Intel Xeon).", "Together these used 2.1 vCPU-hours."]}}